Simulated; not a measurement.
{"formula": "Sr2NH", "space_group": "R-3m", "property": "infrared spectrum", "method": {"name": "r²SCAN, from the harmonic vibrations at Γ and the Born charges", "program": "dft", "known_error": "In our tests of r²SCAN on 200 measured infrared and Raman lines of 41 crystals, half of the frequencies were within 1.6% and nine in ten within 7%, soft ones worst, but no intensity was compared with a measurement."}, "notes": ["By symmetry, the optical modes are A1g + Eg, seen in Raman spectra alone; and 2A2u + 2Eu, seen in infrared spectra alone.", "Only a few kinds of bond are examined in naming a mode's motion, so it may also stretch others.", "The lines are at their harmonic, transverse frequencies. Stability away from Γ wasn't calculated. Intensities are areas, averaged over directions and for a mole of the formula as it's written. A relative one has the largest as 100, and is null where symmetry forbids the line. Brackets give the direction of the field that is absorbed. Only the main shares of the kinetic energy are given.", "The remaining notes are on the crystal's structure and ground state.", "The gap in r²SCAN is typically 20 to 30% too narrow, by our tests."], "structure": {"cell": {"a": 3.806, "c": 18.932}, "sites": [["Sr", "6c", 0, 0, 0.2615], ["N", "3a", 0, 0, 0], ["H", "3b", 0, 0, 0.5]], "relaxed_in": "r²SCAN", "starting_structure": "a calculated one from the Materials Project"}, "values": {"infrared_active_lines": 4, "strongest_line_cm-1": 253, "its_intensity_km_per_mol": 2851, "total_intensity_km_per_mol": 6772, "highest_polar_longitudinal_frequency_cm-1": 843, "lines": [{"frequency_cm-1": 107, "symmetry": "Eg", "relative_intensity": null, "raman_active": true, "kinetic_energy": "Sr 100%"}, {"frequency_cm-1": 202, "symmetry": "A1g", "relative_intensity": null, "raman_active": true, "kinetic_energy": "Sr 100%"}, {"frequency_cm-1": 253, "symmetry": "Eu (⊥ c)", "relative_intensity": 100, "raman_active": false, "kinetic_energy": "N 88%", "motion": "stretches Sr–N"}, {"frequency_cm-1": 352, "symmetry": "A2u (∥ c)", "relative_intensity": 38, "raman_active": false, "kinetic_energy": "N 83%", "motion": "stretches Sr–N"}, {"frequency_cm-1": 496, "symmetry": "Eu (⊥ c)", "relative_intensity": 58, "raman_active": false, "kinetic_energy": "H 96%"}, {"frequency_cm-1": 713, "symmetry": "A2u (∥ c)", "relative_intensity": 41, "raman_active": false, "kinetic_energy": "H 90%"}]}, "ground_state": {"method": "r²SCAN", "program": "dft", "energy_above_hull_meV_per_atom": 0, "magnetic_order": "none"}, "notes_on_the_results": {"notes": ["The Born charges, as means over directions and each element's atoms, are 2.18 for Sr, −3.14 for N and −1.22 for H. A line's dipole needn't follow from the mean Born charges, since their principal values run from −3.54 to −2.33 for N."]}, "run_times": {"this_property": ["r²SCAN DFPT Γ-point phonons, permittivity and Born charges with their ground state (4 atoms, 196 k-points, further k-points of its own for the field's response): 33 s on 4 vCPUs (Intel Xeon)."]}}